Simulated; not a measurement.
{"formula": "BaPdF5", "space_group": "P-1", "property": "relaxed structure and formation energy", "method": {"name": "r²SCAN", "program": "dft", "known_error": "On oxides and halides in our tests, it missed measured formation enthalpies by 0.07 eV per atom and volumes by 1% on average. Its competing phases and elements may have used one too. Put on one zero, their energies agreed within 0.13 meV per atom in nine of ten, but about one magnetic run in fifty ended in another state."}, "notes": ["A learned potential took the relaxation's first steps, and DFT finished it. No distortion of lower symmetry was looked for, except any that an order of spins or orbitals brings, so the crystal may be unstable against one.", "The hull is built from a list of measured and predicted phases of these elements, in the same method. Most of those were relaxed by a learned potential and then loosely by DFT, which in a few left the potential's cell as it was.", "In our tests the cohesive energies of 22 transition metals missed by 0.4 eV per atom on average, and a compound carries its elements' errors in proportion.", "A label such as Pd1 counts that element's sites, in the structure's order.", "The formation energy is relative to bcc Ba, fcc Pd (ferromagnetic in r²SCAN, unlike the real metal; the moments lower that metal by about 10 meV per Pd atom) and F₂ molecules.", "In our tests on compounds of Rh, Ir, Pd, Pt or Au with oxygen or a halogen, the gap in r²SCAN was typically 30 to 50% narrower than HSE06's, which may itself be too wide."], "values": {"formation_energy_eV_per_atom": -2.7, "energy_above_hull_meV_per_atom": 2, "cohesive_energy_eV_per_atom": 4.2, "band_gap_eV": 1.24, "gap_is_direct": false, "least_direct_gap_eV": 1.28, "density_g_per_cm3": 5.42, "volume_Å3_per_atom": 14.83, "magnetic_order": "none", "dimensions_of_bonding": 3, "is_polar": false, "nearest_neighbours_Å": {"Pd–F": 1.92, "Ba–F": 2.7}, "neighbours": {"Ba": "11 F at 2.70 to 2.99 Å", "Pd1": "6 F (2 at 1.96, 2 at 1.97 and 2 at 2.82 Å) [PdF₄ square]", "Pd2": "6 F (4 at 1.92 and 2 at 1.94 Å) [PdF₆ octahedron, angles 84 to 96°]", "F1, F3 and F5": "1 Pd at 1.92 to 1.96 Å and 2 Ba at 2.70 to 2.91 Å", "F2": "1 Pd at 1.97 Å and 3 Ba (1 at 2.76, 1 at 2.85 and 1 at 2.86 Å)", "F4": "2 Pd at 1.94 and 2.82 Å and 2 Ba at 2.88 and 2.99 Å"}, "shortest_distances_of_other_pairs_Å": {"Ba–Pd": 3.51}, "lowest_mixture_of_other_formulas": [{"formula": "BaPdF6", "space_group": "R-3m", "share_of_atoms": 0.571, "formation_energy_eV_per_atom": -2.614, "structure_is_by_analogy": true}, {"formula": "BaPdF4", "space_group": "I4/mcm", "share_of_atoms": 0.429, "formation_energy_eV_per_atom": -2.82, "structure_is_from": "the Materials Project"}], "energy_above_that_mixture_meV_per_atom": 2}, "structure": {"cell": {"a": 4.837, "b": 5.243, "c": 9.15, "alpha": 94.94, "beta": 102, "gamma": 111.59}, "sites": [["Ba", "2i", 0.1953, 0.5022, 0.768], ["Pd", "1a", 0, 0, 0], ["Pd", "1f", 0.5, 0, 0.5], ["F", "2i", 0.1046, 0.7894, 0.5312], ["F", "2i", 0.2177, 0.4066, 0.0708], ["F", "2i", 0.2796, 0.0325, 0.8686], ["F", "2i", 0.3103, 0.0671, 0.3072], ["F", "2i", 0.4512, 0.6567, 0.3832]], "relaxed_in": "r²SCAN", "before_relaxation": {"source": "a guess, made by putting other elements into another crystal's structure, and relaxing or resizing it with learned potentials", "space_group": "P-1", "cell": {"a": 4.903, "b": 5.279, "c": 8.988, "alpha": 95.66, "beta": 101.83, "gamma": 112.37}, "sites": [["Ba", "2i", 0.2066, 0.5008, 0.7668], ["Pd", "1a", 0, 0, 0], ["Pd", "1f", 0.5, 0, 0.5], ["F", "2i", 0.1077, 0.7988, 0.537], ["F", "2i", 0.2116, 0.4095, 0.0693], ["F", "2i", 0.2867, 0.0325, 0.8718], ["F", "2i", 0.3039, 0.0541, 0.3018], ["F", "2i", 0.4339, 0.6451, 0.3848]]}}, "notes_on_the_results": {"notes": ["Through its 11 F, Ba shares faces with 2 Pd, edges with 5 Ba and 3 Pd, and corners with 4 Ba and 1 Pd. Through its 6 F, Pd1 shares faces with 2 Ba, edges with 4 Ba, and corners with 2 Pd (Pd–F–Pd 163°). Through its 6 F, Pd2 shares faces with 2 Ba, edges with 2 Ba, and corners with 2 Ba and 2 Pd (Pd–F–Pd 163°).", "An estimate puts this formula's other structure higher. It rests on a stored DFT result in the DFT code's r²SCAN+rVV10, shifted by a fit to the scale of the DFT code's r²SCAN. Only the shift depends on a structure that a learned potential relaxed. The nearest is in space group C2/c, and is estimated to lie about 15 meV per atom higher.", "The relaxed crystal is itself among the listed phases, one built by analogy with a form of HgPdF₅.", "No moments survive from a start with parallel spins.", "The band gap is indirect, from the zone-boundary point k = (0, 0, 0.5) to the zone-boundary point k = (0.5, −0.5, 0). The least direct gap lies at the zone-boundary point k = (0, 0.5, −0.5). Here k is in the reciprocal axes of the conventional cell."]}, "run_times": {"relaxation_and_ground_state": ["The learned potential PET-MAD, first guess at the structure, which DFT may not use (14 atoms): 11 s on 4 vCPUs (Intel Xeon).", "r²SCAN single point (14 atoms, 48 k-points, spin-polarised): 24 s on 4 vCPUs (AMD EPYC).", "r²SCAN single point (14 atoms, 196 k-points): 13 s on 16 vCPUs (AMD EPYC).", "r²SCAN relaxation (14 atoms, 48 k-points, 6 steps): 14 s on 16 vCPUs (AMD EPYC).", "r²SCAN single point with band energies, 2 runs (14 atoms, 48 k-points): 13 s (bands at 177 k-points) and 14 s (bands at 82 k-points) on 16 vCPUs (AMD EPYC).", "Together these used 17 vCPU-minutes."]}}